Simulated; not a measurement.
{"formula": "SnSe0.5Te0.5", "space_group": "Pnma", "property": "random alloy", "of": {"alloy": "SnSe1-xTex", "x": 0.5}, "method": {"name": "r²SCAN+rVV10 on a special quasirandom cell of 80 atoms, at 0 K and without the entropy of mixing; the gap is HSE06's without spin–orbit coupling, self-consistent on one k-point, plus what a dense mesh adds in the end members, and with degenerate band edges averaged", "program": "Our DFT code, and icet 4.0 for the arrangement", "known_error": "In our tests on 27 semiconductors to which it gave under 1 eV, HSE06 missed the measured gap by 0.2 eV on average; in 15 alloys, mostly of tetrahedral semiconductors, its bowing was 0.2 eV off on average."}, "notes": ["A point with no name holds a band edge of an end member, and in the alloy may lie on a valley's slope.", "The distances are means over each shared site's 3 nearest atoms.", "The formation energy is relative to grey Sn, trigonal Te and trigonal Se.", "Coordinates of k are in the reciprocal axes of the conventional cell."], "structure": {"cell": {"a": 11.911, "b": 4.271, "c": 4.696}, "sites": [["Sn", "4c", 0.1189, 0.25, 0.104], [{"Se": 0.5, "Te": 0.5}, "4c", 0.3552, 0.25, 0.009]], "relaxed_in": "r²SCAN+rVV10", "starting_structure": "one between the relaxed SnSe and SnTe, both begun in the structure of SnSe, which is a calculated one from the Materials Project"}, "values": {"band_gap_eV": 0.88, "band_gap_with_spin_orbit_eV": 0.81, "gap_type": "indirect", "valence_top_at": "near k = (0, 0, 0.33)", "conduction_bottom_at": "Γ", "least_direct_gap_eV": 1.27, "gaps_to_the_conduction_edge_at_other_points_eV": {"near k = (0, 0.32, 0)": 1.0, "near k = (0, 0.3, 0.24)": 1.09, "near k = (0, 0.22, 0)": 1.22, "near k = (0, 0.43, 0.1)": 1.26, "near k = (0, 0, 0.37)": 1.27}, "bowing_at_this_x_eV": 0.14, "end_members_gaps_in_this_structure_eV": {"SnSe": 1.04, "SnTe": 0.47}, "mixing_energy_meV_per_atom": 11.5, "interaction_parameter_eV_per_shared_site": 0.092, "formation_energy_eV_per_atom": -0.363, "density_g_per_cm3": 6.17, "volume_Å3_per_atom": 29.86, "volume_above_vegards_law_percent": 0.8, "mean_nearest_neighbour_distances_Å": {"Sn–Se": 2.78, "Sn–Te": 2.96}}, "ground_state": {"method": "r²SCAN+rVV10", "program": "our DFT code", "energy_above_hull_meV_per_atom": 18}, "repeats": [{"of": "a random alloy's supercell", "report": ["VASP and our DFT code each calculated the alloy's cell and its end members' again in r²SCAN+rVV10, with the atoms held. The cell had fewer k-points than for its values, whose error the two codes share.", "VASP's mixing energy is 0.1 meV per atom lower, and its forces on the cell differ by up to 0.02 eV/Å.", "On those k-points the cell's gap is 0.69 eV in VASP, and 0.68 in our DFT code. HSE06 wasn't repeated."], "run_times": {"this_calculation": ["Our DFT code, r²SCAN+rVV10 single point with band energies (80 atoms, 1 k-point, bands at 2 k-points): 35 s on 16 vCPUs (AMD EPYC).", "Our DFT code, r²SCAN+rVV10 single point with band energies, 2 runs (8 atoms, bands at 2 k-points): 9 s (168 k-points) and 14 s (192 k-points) on 4 vCPUs (AMD EPYC)."]}}], "notes_on_the_results": {"notes": ["The gap with spin–orbit coupling is HSE06's, less the 0.07 eV that the coupling takes from r²SCAN+rVV10's gap in this cell.", "The bowing is of the gap from near k = (0, 0, 0.33) to Γ, which is 1.26 eV in SnSe and 0.57 in SnTe.", "Among measured and predicted phases the hull is of SnSe (Pnma) and SnTe (Fm-3m), and lies 6 meV per atom below the end members in this structure, from which the mixing energy is taken.", "The structure is the supercell's average, in SnSe's symmetry, and the atoms lie up to 0.18 Å from its sites. A learned potential took the relaxation's first steps, and DFT finished it.", "Another structure of this formula, one from Alexandria in space group R-3m, lies 14 meV per atom above the crystal."]}, "run_times": {"this_property": ["Our DFT code, r²SCAN+rVV10 single point, 2 runs (8 atoms): 6 s (32 k-points) and 21 s (40 k-points, spin-polarised) on 4 vCPUs (Intel Xeon).", "Our DFT code, r²SCAN+rVV10 relaxation (8 atoms, 40 k-points, 9 steps): 10 s on 4 vCPUs (AMD EPYC).", "Our DFT code, r²SCAN+rVV10 relaxation (8 atoms, 192 k-points, 8 steps): 10 s on 16 vCPUs (AMD EPYC).", "Our DFT code, r²SCAN+rVV10 single point with band energies, 2 runs: 4 s (8 atoms, 48 k-points, bands at 84 k-points) and 2.0 min (80 atoms, 1 k-point, bands at 10 k-points) on 16 vCPUs.", "Our DFT code, r²SCAN+rVV10 single point with band energies, 5 runs (8 atoms): from 7 s (48 k-points, bands at 6 k-points) to 28 s (48 k-points, bands at 37 k-points) on 4 vCPUs (Intel Xeon), summing to 62 s.", "Our DFT code, r²SCAN+rVV10+SOC single point with band energies, 2 runs: 5 s (8 atoms, 32 k-points, bands at 14 k-points) and 2.9 min (80 atoms, 1 k-point, bands at 2 k-points) on 16 vCPUs.", "Our DFT code, r²SCAN+rVV10+SOC single point with band energies, 2 runs (8 atoms, 10 k-points, bands at 8 k-points): 22 to 24 s each on 4 vCPUs (Intel Xeon).", "The learned potential PET-MAD, first guess at the structure, which DFT may not use (8 atoms): 16 s on 4 vCPUs (AMD EPYC).", "Our DFT code, r²SCAN+rVV10 single point, 5 runs (8 atoms): from 6 s (50 k-points, light settings) to 13 s (80 k-points) on 4 vCPUs (AMD EPYC), summing to 49 s.", "Our DFT code, r²SCAN+rVV10 relaxation, 3 runs: from 13 s (8 atoms, 72 k-points, 9 steps) to 2.6 min (80 atoms, 2×2×2 k-mesh, 6 steps) on 16 vCPUs (AMD EPYC), summing to 3.1 min.", "Our DFT code, r²SCAN+rVV10 single point with band energies (8 atoms, 100 k-points, bands at 121 k-points): 9 s on 16 vCPUs (AMD EPYC).", "Our DFT code, r²SCAN+rVV10 single point with band energies, 3 runs (8 atoms, 100 k-points): from 8 s to 11 s (both of those: bands at 10 k-points) on 4 vCPUs (AMD EPYC), summing to 28 s.", "The learned potential PET-MAD, relaxations of the shaken end members, with the choice of their supercell (80 atoms): 45 s on 4 vCPUs (AMD EPYC).", "Our DFT code, HSE06 single point with band energies, 4 runs (8 atoms, bands at 8 k-points): from 34 s to 91 s (both of those: 72 k-points) on 16 vCPUs (Intel Xeon), summing to 3.7 min.", "icet and the learned potential PET-MAD, search for a special quasirandom structure, and its relaxation to start DFT from (80 atoms): 54 s on 4 vCPUs (AMD EPYC).", "Our DFT code, HSE06 single point with unfolded bands (80 atoms, 1 k-point, bands at 6 k-points): 48 min on 32 vCPUs (AMD EPYC).", "Our DFT code, HSE06 single point with unfolded bands (80 atoms, 1 k-point, bands at 2 k-points): 12 min on 60 vCPUs (Intel Xeon).", "Together these used 41 vCPU-hours.", "Of these, the runs added for a random alloy's supercell (methods run: r²SCAN+rVV10, a learned potential, HSE06, r²SCAN+rVV10+SOC) used 41 vCPU-hours.", "A calculation may also rest on runs that weren't added for it.", "Its runs, timed or not, include those on its pure end members."]}}